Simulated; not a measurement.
{"formula": "Fe3Cr2Sn(PO4)6", "space_group": "P1", "property": "electric field gradients and quadrupole couplings", "method": {"name": "r²SCAN+U (U = 2.5 eV on Fe and 1 eV on Cr)", "program": "dft", "known_error": "In our tests on 74 crystals, none a known magnet or with a U, 83 quadrupole couplings lay typically 10% from the measured ones, but small ones can be far off, and in four salts with nearly degenerate d orbitals Fe's Mössbauer splittings were mostly 1.6 to 3 times too large."}, "notes": ["The gradients are for atoms at rest. Vzz is the tensor's principal value of largest size. A coupling is the size of eQVzz/h, for the isotope's tabulated quadrupole moment Q (Stone, IAEA, INDC(NDS)-0833, 2021). A site's number counts its element's sites in the structure's order.", "Spin–orbit coupling is left out, which can move the gradients at and beside Sn. In our tests it moved some heavy elements' by next to nothing, and Bi's in Bi₂Se₃ by over half.", "The gradients are those of the magnetic state, whose order, uneven filling of the orbitals or slight distortion can give a site a gradient or an asymmetry that the structure's symmetry forbids. Where it makes a site's atoms differ, the largest is given. An NQR line leaves out the hyperfine field of that order, which would split it.", "The remaining notes are on the crystal's structure and ground state.", "r²SCAN+U can choose the wrong magnetic order, or give one to a crystal that really has none.", "With a U, an order of the d orbitals can distort a crystal far more than it really does."], "caution": "Some of these results are doubtful; see the notes after them.", "structure": {"cell": {"a": 8.366, "b": 8.449, "c": 8.542, "alpha": 60.73, "beta": 61.06, "gamma": 61.51}, "sites": [["Fe", "1a", 0, 0, 0], ["Fe", "1a", 0.2129, 0.2087, 0.2015], ["Fe", "1a", 0.5011, 0.5004, 0.5025], ["Cr", "1a", 0.3566, 0.3545, 0.3518], ["Cr", "1a", 0.8595, 0.8584, 0.8578], ["Sn", "1a", 0.7157, 0.7125, 0.7069], ["P", "1a", 0.1149, 0.8, 0.386], ["P", "1a", 0.3046, 0.6033, 0.9026], ["P", "1a", 0.4036, 0.1078, 0.8052], ["P", "1a", 0.6013, 0.9123, 0.3121], ["P", "1a", 0.8096, 0.3971, 0.1054], ["P", "1a", 0.907, 0.306, 0.6006], ["O", "1a", 0.0401, 0.8338, 0.2398], ["O", "1a", 0.1053, 0.7588, 0.9201], ["O", "1a", 0.1063, 0.2985, 0.442], ["O", "1a", 0.1852, 0.9589, 0.3367], ["O", "1a", 0.2507, 0.0298, 0.8539], ["O", "1a", 0.2743, 0.6005, 0.4036], ["O", "1a", 0.2982, 0.4447, 0.1007], ["O", "1a", 0.35, 0.5352, 0.7474], ["O", "1a", 0.3679, 0.1773, 0.9556], ["O", "1a", 0.4146, 0.2642, 0.605], ["O", "1a", 0.4395, 0.1098, 0.2988], ["O", "1a", 0.4598, 0.6781, 0.8609], ["O", "1a", 0.5338, 0.7485, 0.3696], ["O", "1a", 0.6084, 0.4099, 0.2616], ["O", "1a", 0.6093, 0.9516, 0.7877], ["O", "1a", 0.6693, 0.8859, 0.4626], ["O", "1a", 0.7493, 0.3492, 0.5326], ["O", "1a", 0.7556, 0.9287, 0.1167], ["O", "1a", 0.7949, 0.5999, 0.9462], ["O", "1a", 0.8558, 0.2457, 0.0314], ["O", "1a", 0.8655, 0.4611, 0.6706], ["O", "1a", 0.9222, 0.1095, 0.7597], ["O", "1a", 0.9616, 0.7839, 0.5872], ["O", "1a", 0.9638, 0.3614, 0.1739]], "relaxed_in": "r²SCAN+U (U = 2.5 eV on Fe and 1 eV on Cr)", "starting_structure": "a calculated one from the Materials Project"}, "values": {"sites": {"Fe1": {"Vzz_1e21_V_per_m2": 2.82, "asymmetry": 0.22}, "Fe2": {"Vzz_1e21_V_per_m2": 2.13, "asymmetry": 0.63}, "Fe3": {"Vzz_1e21_V_per_m2": 1.98, "asymmetry": 0.55}, "Cr1": {"Vzz_1e21_V_per_m2": -1.36, "asymmetry": 0.17, "isotope": "53Cr", "quadrupole_coupling_size_MHz": 4.93, "highest_NQR_line_MHz": 2.48}, "Cr2": {"Vzz_1e21_V_per_m2": -7.98, "asymmetry": 0.76, "isotope": "53Cr", "quadrupole_coupling_size_MHz": 29.0, "highest_NQR_line_MHz": 15.8}, "Sn": {"Vzz_1e21_V_per_m2": 3.84, "asymmetry": 0.48}, "P1": {"Vzz_1e21_V_per_m2": 1.99, "asymmetry": 0.56}, "P2": {"Vzz_1e21_V_per_m2": 1.72, "asymmetry": 0.65}, "P3": {"Vzz_1e21_V_per_m2": 2.48, "asymmetry": 0.55}, "P4": {"Vzz_1e21_V_per_m2": 2.01, "asymmetry": 0.44}, "P5": {"Vzz_1e21_V_per_m2": 2.26, "asymmetry": 0.53}, "P6": {"Vzz_1e21_V_per_m2": 1.64, "asymmetry": 0.6}, "O1": {"Vzz_1e21_V_per_m2": 9.72, "asymmetry": 0.2, "Vzz_axis": "towards a neighbouring P", "isotope": "17O", "quadrupole_coupling_size_MHz": 6.02, "highest_NQR_line_MHz": 1.79}, "O2": {"Vzz_1e21_V_per_m2": 10.3, "asymmetry": 0.66, "Vzz_axis": "towards a neighbouring P", "isotope": "17O", "quadrupole_coupling_size_MHz": 6.35, "highest_NQR_line_MHz": 1.78}, "O3": {"Vzz_1e21_V_per_m2": 10.2, "asymmetry": 0.81, "Vzz_axis": "towards a neighbouring P", "isotope": "17O", "quadrupole_coupling_size_MHz": 6.33, "highest_NQR_line_MHz": 1.73}, "O4": {"Vzz_1e21_V_per_m2": 10.6, "asymmetry": 0.06, "Vzz_axis": "towards a neighbouring P", "isotope": "17O", "quadrupole_coupling_size_MHz": 6.55, "highest_NQR_line_MHz": 1.96}, "O5": {"Vzz_1e21_V_per_m2": 10.2, "asymmetry": 0.14, "Vzz_axis": "towards a neighbouring P", "isotope": "17O", "quadrupole_coupling_size_MHz": 6.32, "highest_NQR_line_MHz": 1.89}, "O6": {"Vzz_1e21_V_per_m2": 9.9, "asymmetry": 0.88, "Vzz_axis": "towards a neighbouring P", "isotope": "17O", "quadrupole_coupling_size_MHz": 6.13, "highest_NQR_line_MHz": 1.65}, "O7": {"Vzz_1e21_V_per_m2": 10.3, "asymmetry": 0.82, "Vzz_axis": "towards a neighbouring P", "isotope": "17O", "quadrupole_coupling_size_MHz": 6.36, "highest_NQR_line_MHz": 1.73}, "O8": {"Vzz_1e21_V_per_m2": 10.7, "asymmetry": 0.12, "Vzz_axis": "towards a neighbouring P", "isotope": "17O", "quadrupole_coupling_size_MHz": 6.6, "highest_NQR_line_MHz": 1.98}, "O9": {"Vzz_1e21_V_per_m2": 10.5, "asymmetry": 0.12, "Vzz_axis": "towards a neighbouring P", "isotope": "17O", "quadrupole_coupling_size_MHz": 6.48, "highest_NQR_line_MHz": 1.94}, "O10": {"Vzz_1e21_V_per_m2": 10.2, "asymmetry": 0.81, "Vzz_axis": "towards a neighbouring P", "isotope": "17O", "quadrupole_coupling_size_MHz": 6.3, "highest_NQR_line_MHz": 1.72}, "O11": {"Vzz_1e21_V_per_m2": 10.0, "asymmetry": 0.88, "Vzz_axis": "towards a neighbouring P", "isotope": "17O", "quadrupole_coupling_size_MHz": 6.21, "highest_NQR_line_MHz": 1.68}, "O12": {"Vzz_1e21_V_per_m2": 12.7, "asymmetry": 0.21, "Vzz_axis": "at 15° to its shortest bond (to P)", "isotope": "17O", "quadrupole_coupling_size_MHz": 7.83, "highest_NQR_line_MHz": 2.33}, "O13": {"Vzz_1e21_V_per_m2": 10.7, "asymmetry": 0.07, "Vzz_axis": "towards a neighbouring P", "isotope": "17O", "quadrupole_coupling_size_MHz": 6.64, "highest_NQR_line_MHz": 1.99}, "O14": {"Vzz_1e21_V_per_m2": 10.1, "asymmetry": 0.8, "Vzz_axis": "towards a neighbouring P", "isotope": "17O", "quadrupole_coupling_size_MHz": 6.26, "highest_NQR_line_MHz": 1.71}, "O15": {"Vzz_1e21_V_per_m2": 10.3, "asymmetry": 0.94, "Vzz_axis": "towards a neighbouring P", "isotope": "17O", "quadrupole_coupling_size_MHz": 6.36, "highest_NQR_line_MHz": 1.7}, "O16": {"Vzz_1e21_V_per_m2": 11.9, "asymmetry": 0.32, "Vzz_axis": "at 18° to its shortest bond (to P)", "isotope": "17O", "quadrupole_coupling_size_MHz": 7.35, "highest_NQR_line_MHz": 2.16}, "O17": {"Vzz_1e21_V_per_m2": 10.4, "asymmetry": 0.11, "Vzz_axis": "towards a neighbouring P", "isotope": "17O", "quadrupole_coupling_size_MHz": 6.45, "highest_NQR_line_MHz": 1.93}, "O18": {"Vzz_1e21_V_per_m2": 9.74, "asymmetry": 0.6, "Vzz_axis": "towards a neighbouring P", "isotope": "17O", "quadrupole_coupling_size_MHz": 6.03, "highest_NQR_line_MHz": 1.7}, "O19": {"Vzz_1e21_V_per_m2": 10.2, "asymmetry": 0.93, "Vzz_axis": "towards a neighbouring P", "isotope": "17O", "quadrupole_coupling_size_MHz": 6.32, "highest_NQR_line_MHz": 1.69}, "O20": {"Vzz_1e21_V_per_m2": 10.1, "asymmetry": 0.15, "Vzz_axis": "towards a neighbouring P", "isotope": "17O", "quadrupole_coupling_size_MHz": 6.26, "highest_NQR_line_MHz": 1.87}, "O21": {"Vzz_1e21_V_per_m2": 12.6, "asymmetry": 0.19, "Vzz_axis": "at 15° to its shortest bond (to P)", "isotope": "17O", "quadrupole_coupling_size_MHz": 7.8, "highest_NQR_line_MHz": 2.32}, "O22": {"Vzz_1e21_V_per_m2": 9.99, "asymmetry": 0.67, "Vzz_axis": "towards a neighbouring P", "isotope": "17O", "quadrupole_coupling_size_MHz": 6.18, "highest_NQR_line_MHz": 1.73}, "O23": {"Vzz_1e21_V_per_m2": 10.5, "asymmetry": 0.77, "Vzz_axis": "towards a neighbouring P", "isotope": "17O", "quadrupole_coupling_size_MHz": 6.47, "highest_NQR_line_MHz": 1.78}, "O24": {"Vzz_1e21_V_per_m2": 10.3, "asymmetry": 0.11, "Vzz_axis": "towards a neighbouring P", "isotope": "17O", "quadrupole_coupling_size_MHz": 6.35, "highest_NQR_line_MHz": 1.9}}}, "ground_state": {"method": "r²SCAN+U", "program": "dft", "energy_above_hull_meV_per_atom": 71, "magnetic_order": "ferrimagnetic", "kind_of_order_is_decided_in_this_method": false}, "notes_on_the_results": {"notes": ["By Löwdin's projections, O12's p orbital along the axis of Vzz holds 1.51 electrons, and the two across it 1.82 each on average; O16's p orbital along the axis of Vzz holds 1.52 electrons, and the two across it 1.81 each on average; O21's p orbital along the axis of Vzz holds 1.52 electrons, and the two across it 1.82 each on average. These counts move charge from anions to cations, so they compare only between sites with like neighbours, and to about 0.03 electron. In our tests such counts followed large changes of a gradient, but not always those of about 10%.", "At Fe1, Fe2, Fe3, Cr1, Cr2, Sn, P1, P2, P3, P4, P5 and P6, a coarser mesh of k-points may change the gradient by up to a quarter, or by 0.04 × 10²¹ V/m² where it is small.", "Where the asymmetry is near 1, Vzz's sign and axis say little.", "The remaining notes are on the crystal's structure and ground state.", "The crystal's relaxation began in space group R3 with 36 atoms in the primitive cell, and didn't keep that symmetry.", "The magnetic order is undecided, since the lowest states are too close to rank with confidence.", "The electrons with a U may settle in several states, and this is the lowest that a search found in this cell.", "The ground state's Fermi level lies less than 0.1 eV above a gap of about 1.4 eV, with 1 electron between them for every 36 atoms.", "The crystal comes out as a metal with its U, which suits insulators: a U favours moments, and an order of charges or orbitals that would open a gap can be missed."]}, "run_times": {"this_property": ["r²SCAN+U single point with electric field gradients, 2 runs (36 atoms, spin-polarised): 4.4 min (5×5×5 k-mesh) and 8.4 min (6×6×6 k-mesh) on 16 vCPUs (AMD EPYC).", "r²SCAN+U single point (36 atoms, 6×6×6 k-mesh, spin-polarised): 8.6 min on 16 vCPUs (AMD EPYC).", "Together these used 5.7 vCPU-hours."]}}